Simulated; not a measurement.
{"formula": "Ta4AlC3", "space_group": "P6_3/mmc", "property": "dilute substitutional solute", "of": {"solute": "V"}, "method": {"name": "r²SCAN supercell, relaxed in a fixed cell and corrected for its strain", "program": "dft", "known_error": "In pure non-magnetic metals, plain r²SCAN missed 22 measured heats of solution by 0.13 eV on average and up to 0.5, 32 changes of volume by 0.6 Å³ and up to 3.8, with transition metals' the worst, and 18 bindings with a vacancy by 0.07 eV and up to 0.2, and all three heats at saturation were 0.3 to 0.7 eV too high; no compound was checked."}, "notes": ["One atom of V took the place of one of Ta or Al or C in a supercell of 112 atoms that repeats every 8.3 Å, and the atoms were relaxed in the fixed cell. Each of five unlike sites was calculated.", "An element's sites are numbered in the order in which the structure lists them.", "The values leave out spin–orbit coupling."], "caution": "Some of these results are doubtful; see the notes after them.", "values": {"replaces": "Ta", "site": ["Ta", "4e", 0, 0, 0.1574], "heat_of_solution_from_its_element_eV": -0.95, "chemical_potential_of_the_replaced_atom_for_that_heat_from_its_element_eV": -1.0, "heat_of_solution_at_saturation_eV": -0.02, "change_of_volume_Å3_per_solute_atom": -3.5, "solute_moment_μB": 0.7}, "structure": {"cell": {"a": 3.125, "c": 24.167}, "sites": [["Ta", "4e", 0, 0, 0.1574], ["Ta", "4f", "1/3", "2/3", 0.0553], ["Al", "2c", "1/3", "2/3", 0.25], ["C", "2a", 0, 0, 0], ["C", "4f", "1/3", "2/3", 0.6079]], "relaxed_in": "r²SCAN", "starting_structure": "a measured one from the Crystallography Open Database"}, "ground_state": {"method": "r²SCAN", "program": "dft", "energy_above_hull_meV_per_atom": 4, "magnetic_order": "none"}, "notes_on_the_results": {"notes": ["Those differ slightly, which adds to the error of any difference between the runs, and can by itself fail a check.", "Its heat of solution on Ta1 is −0.95 eV, counted from bcc V (space group Im-3m), so dissolving it gives off heat. That is for the growth of the host that favours the solute most, with a chemical potential, counted from the element at 0 K, of −1.00 eV for Ta, in equilibrium with solid TaAl₃ from the Materials Project, solid Ta₆C₅ (structure by analogy) and solid Ta₃AlC₂ from the Materials Project. The heat would be −0.67 eV on Ta2, 0.82 eV on Al, 5.76 eV on C2 and 6.42 eV on C1, in the growth that favours each. At saturation the heat on Ta1 is −0.02 eV, with chemical potentials, counted from the elements at 0 K, of −0.93 eV for V and −1.00 eV for Ta, in equilibrium with solid TaAl₃ from the Materials Project, solid Ta₆C₅ (structure by analogy), solid Ta₃AlC₂ from the Materials Project and solid V₁₂Al₃C₈ from the Materials Project. That heat depends on how stable solid Ta₆C₅ really is, for which only a predicted structure was used. With little or no cost even then, it may dissolve far beyond the dilute limit, or form a compound that isn't listed.", "With the V on Ta1, relaxing moves the nearest atoms: 3 C by 0.03 Å inwards. The V ends 0.11 Å off the site, and as nearest neighbours has 3 C at 2.07 Å. By the cell's stress and the host's bulk modulus, each atom of V would shrink the crystal by 3.5 Å³, or 27% of a mean atom's volume. The V has a moment of 0.65 μB. A real solute's may fluctuate or be screened, which this calculation can't show, and its size and heat depend on it. The cell has a net moment of 0.95 μB, along the solute's.", "On Ta2 the V would change the volume by −3.7 Å³, has a moment of 1.10 μB, and has 6 C at 2.19 to 2.22 Å. On Al it would change the volume by +0.8 Å³, has a moment of 2.21 μB, and has 6 Ta at 2.89 Å and 6 Al at 3.05 Å. On C2 it would change the volume by +10.7 Å³, ends 1.06 Å off the site, has next to no moment, and has 3 Ta at 2.30 Å. On C1 it would change the volume by +9.2 Å³, ends 0.87 Å off the site, has next to no moment, and has 3 Ta at 2.27 Å and 3 C at 2.31 to 2.43 Å.", "No site between the atoms was calculated. Each cell was relaxed again after the V had been pushed 0.3 Å off its place, so that no symmetry could hold it. That lowered the cell's energy by 1.86 eV for the lone V on C1, and the results above are for that form. A lower form may still have been missed. Zero-point motion and the entropy of vibrations are left out.", "The remaining notes are on the crystal's structure and ground state.", "Learned potentials relaxed some other structures of this formula and put them higher, and DFT didn't calculate them, so one may still be lower."]}, "run_times": {"this_property": ["Choice of a supercell, 2 runs: 1 s each on 16 vCPUs (AMD EPYC).", "r²SCAN single point (16 atoms, 1,029 k-points): 64 s on 16 vCPUs (AMD EPYC).", "r²SCAN single point, 14 runs: from 58 s (16 atoms, 1,029 k-points) to 9.5 min (112 atoms, 147 k-points, spin-polarised) on 16 vCPUs (AMD EPYC), summing to 63 min.", "r²SCAN relaxation in a fixed cell, 25 runs (112 atoms, 32 k-points): from 66 s (5 steps) to 18 min (spin-polarised, 10 steps) on 16 vCPUs (AMD EPYC), summing to 2.4 h.", "r²SCAN relaxation in a fixed cell (112 atoms, 32 k-points, spin-polarised, 11 steps): 7.3 h on 16 vCPUs (AMD EPYC).", "Together these used 173 vCPU-hours.", "Its runs, timed or not, include those on the perfect crystal, but not any shared ones behind its elements' energies and its competing phases."]}}